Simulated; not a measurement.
{"formula": "YMnB", "space_group": "P4/nmm", "property": "Bader charges", "method": {"name": "r²SCAN+rVV10, with Bader's analysis of the density", "program": "our DFT code", "known_error": "In our tests on over 100 crystals, our DFT code's and VASP's mean charges of an element differed by 0.01 e in the median, and by about 0.3 e at most, in perchlorates, where our DFT code's match a calculation with all the electrons."}, "notes": ["A Bader charge is not an oxidation state: in a salt it's usually smaller, and in an alloy it also counts how the atoms share the space.", "Our own script averages the atoms' charges, and gives any maximum of the density on a bond between two like atoms of a non-metal or metalloid to those atoms.", "Electrons between the atoms, as in an electride, count as an atom's unless the density has a maximum there.", "The remaining notes are on the crystal's structure and ground state.", "r²SCAN+rVV10 can give a metal moments that are too large, or that the real one lacks, and can choose the wrong order."], "values": {"mean_charges_e": {"Y": 1.26, "Mn": 0.32, "B": -1.58}, "mean_basin_volumes_Å3": {"Y": 21.8, "Mn": 10.9, "B": 16.9}}, "structure": {"origin_choice": 2, "cell": {"a": 3.537, "c": 7.945}, "sites": [["Y", "2c", 0.25, 0.25, 0.3067], ["Mn", "2a", 0.75, 0.25, 0], ["B", "2c", 0.25, 0.25, 0.8546]], "relaxed_in": "r²SCAN+rVV10", "starting_structure": "a calculated one, made by putting other elements into a structure from the Materials Project or the Crystallography Open Database and relaxing it with the learned potential PET-OMat"}, "ground_state": {"method": "r²SCAN+rVV10", "program": "our DFT code", "energy_above_hull_meV_per_atom": 53, "magnetic_order": "ferromagnetic"}, "run_times": {"this_property": ["Our DFT code, r²SCAN+rVV10 single point with Bader charges (6 atoms, 968 k-points, spin-polarised): 42 s on 4 vCPUs (AMD EPYC)."]}}